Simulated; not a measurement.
{"formula": "Ca4AsNTe", "space_group": "Cmcm", "property": "refractive index and optical absorption", "method": {"name": "r²SCAN+rVV10 by independent particles, moved to HSE06's gap, without excitons, local fields, phonons or spin–orbit coupling", "program": "dft", "known_error": "In our tests on 54 crystals with direct gaps over 1.2 eV, it missed the refractive index measured below the gap by 3% on average, while Abbe numbers were about a quarter too high, and absorption near the edge was often only half the measured."}, "notes": ["If p, d or f levels of Te form a band edge, spin–orbit coupling mixes them, which can brighten a weak or forbidden transition, though not one that parity forbids, and can shrink the spread between polarisations.", "The onsets share the error of HSE06's gap. In our tests on 150 semiconductors to which it gave 1 to 4 eV, HSE06 missed the measured gap by 0.3 eV on average, and was up to about 1 eV too narrow in ionic ones.", "Coordinates of k are in the reciprocal axes of the conventional cell.", "The remaining notes are on the crystal's structure and ground state.", "Without spin–orbit coupling, a narrow gap in r²SCAN+rVV10 of a compound of Sb, Te, Hg or Tl can be too wide as well as too narrow."], "caution": "Some of these results are doubtful; see the notes after them.", "structure": {"cell": {"a": 6.635, "b": 15.467, "c": 6.642}, "sites": [["Ca", "4c", 0, 0.0831, 0.25], ["Ca", "4c", 0, 0.4031, 0.25], ["Ca", "8d", 0.25, 0.25, 0], ["As", "4c", 0, 0.8872, 0.25], ["N", "4c", 0, 0.2505, 0.25], ["Te", "4c", 0, 0.6042, 0.25]], "relaxed_in": "r²SCAN+rVV10", "starting_structure": "a calculated one from the Alexandria database"}, "values": {"refractive_index_at_long_wavelengths": 2.59, "electronic_permittivity": 6.7, "refractive_index_at_589_nm": 2.9, "refractive_index_at_589_nm_by_polarisation": {"along a": 2.94, "along b": 2.83, "along c": 2.93}, "birefringence_at_long_wavelengths": 0.064, "birefringence_at_589_nm": 0.117, "abbe_number": null, "onset_of_direct_absorption_at_1_per_μm_eV": 1.85, "onset_above_band_gap_eV": 0.36, "onset_of_direct_absorption_at_10_per_μm_eV": 2.76, "direct_absorption_at_589_nm_per_μm": 1.9, "efficiency_of_an_ideal_solar_cell_0.5_μm_thick_by_direct_absorption_percent": 18.4}, "ground_state": {"method": "r²SCAN+rVV10", "program": "dft", "energy_above_hull_meV_per_atom": 8, "magnetic_order": "none"}, "notes_on_the_results": {"notes": ["Every transition is moved up by 0.50 eV, which makes the least direct gap 1.83 eV, as in HSE06. The band gap in HSE06 is 1.49 eV, and without phonons nothing is absorbed between the two.", "The transition across r²SCAN+rVV10's least direct gap, at a point near k = (0, 0.64, 0), is weak: its Kane energy 2|p|²/m is 0.84 eV, as a mean over polarisations (1.3 along a, 0.00 along b and 1.3 along c). That is summed over the 2 transitions within about 0.03 eV of the lowest. The first transition at that point whose mean Kane energy is 1 eV or more lies 0.77 eV higher.", "Some polarisation reaches 1 per μm at 1.83 eV, and at 2.43 eV all of them do, a spread of 0.60 eV. By axis, it is first reached at 1.84 eV along a, 2.43 eV along b and 1.83 eV along c.", "Up to 9 eV, the mean ε₂, smoothed, has a peak of 10 at 4.2 eV.", "Light of 589 nm lies above the direct gap, so the index there is the real part of a complex one, which we haven't tested and which can change fast with the wavelength. The mean index rises by 0.2642 from 656 to 486 nm, for an Abbe number of 7.2, which doesn't count, since the crystal absorbs at or near those wavelengths.", "Sunlight (AM1.5G) offers 29.5 mA/cm² above the band gap of 1.49 eV, of which a film 500 nm thick on a mirror, with no reflection at its front, absorbs 17.0 by direct transitions. With only the radiative loss of a perfect absorber with that gap, a film's efficiency would be 18.4%. With so indirect a gap a real film also absorbs with a phonon's help, as silicon does, and could be far more efficient.", "Spin–orbit coupling, which is left out, narrows the least direct gap by 0.06 eV, and may move the onsets by as much."]}, "run_times": {"this_property": ["HSE06 single point with band energies (14 atoms, 48 k-points, bands at 1 k-point): 65 s on 16 vCPUs (AMD EPYC).", "r²SCAN+rVV10 single point with independent-particle optics, 2 runs (14 atoms, 75 k-points): 33 s (1 k-point for the optics, 62 empty bands) and 10 min (103 empty bands) on 4 vCPUs (AMD EPYC).", "Together these used 60 vCPU-minutes."]}}